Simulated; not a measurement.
{"formula": "YCuSnTe3", "space_group": "P2_1/m", "property": "Bader charges", "method": {"name": "r²SCAN+rVV10, with Bader's analysis of the density", "program": "our DFT code", "known_error": "In our tests on over 100 crystals, our DFT code's and VASP's mean charges of an element differed by 0.01 e in the median, and by about 0.3 e at most, in perchlorates, where our DFT code's match a calculation with all the electrons."}, "notes": ["Sites are numbered by element in the order of the structure's list, and are given only where an element's atoms differ by 0.05 e or more.", "A Bader charge is not an oxidation state: in a salt it's usually smaller, and in an alloy it also counts how the atoms share the space.", "Our own script averages the atoms' charges, and gives any maximum of the density on a bond between two like atoms of a non-metal or metalloid to those atoms.", "The values leave out spin–orbit coupling.", "The remaining notes are on the crystal's structure and ground state.", "r²SCAN+rVV10 puts Cu's and Ag's filled d levels too high, so such a compound's gap is typically 0.6 to 1.1 eV too narrow, and can close."], "structure": {"cell": {"a": 8.991, "b": 4.229, "c": 9.496, "beta": 104.17}, "sites": [["Y", "2e", 0.1744, 0.25, 0.169], ["Cu", "2e", 0.5739, 0.25, 0.5733], ["Sn", "2e", 0.684, 0.25, 0.2384], ["Te", "2e", 0.0722, 0.25, 0.8327], ["Te", "2e", 0.2722, 0.25, 0.4954], ["Te", "2e", 0.5921, 0.25, 0.8628]], "relaxed_in": "r²SCAN+rVV10", "starting_structure": "a calculated one from the Alexandria database"}, "values": {"mean_charges_e": {"Y": 1.81, "Cu": 0.17, "Sn": 0.84, "Te": -0.94}, "charges_of_unlike_sites_e": {"Te1": -1.13, "Te2": -0.73, "Te3": -0.96}, "mean_basin_volumes_Å3": {"Y": 16.2, "Cu": 15.1, "Sn": 25.2, "Te": 39.5}}, "ground_state": {"method": "r²SCAN+rVV10", "program": "our DFT code", "energy_above_hull_meV_per_atom": 63, "magnetic_order": "none"}, "run_times": {"this_property": ["Our DFT code, r²SCAN+rVV10 single point with Bader charges (12 atoms, 120 k-points): 17 s on 16 vCPUs (AMD EPYC)."]}}